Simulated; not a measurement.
{"formula": "Sn4Te5", "space_group": "P-3m1", "property": "surface energy and work function", "of": {"face": "(1 0 -1 0)", "termination": "Te (out of SnTe2), with SnTe (out of SnTe2) at 1.25 Å and Sn2Te at 2.50 Å beneath it as cut"}, "method": {"name": "r²SCAN+rVV10 on a slab", "program": "dft", "known_error": "In our r²SCAN tests, work functions were 0.2 eV too low on average and up to 0.7 (37 faces of 16 crystals), and five elements' mean surface energies within 21% of measurement; compounds' are untested."}, "notes": ["The surface stress is rough: in our test on one face of a metal, it went from 0.8 to 1.9 N/m with the mesh and the thickness.", "Layers, chains or molecules can stay where the learned potential left them, with forces under the limit, so the outer atoms' moves are unsure.", "The cut isn't flat, but goes round some atoms.", "The cut breaks 13.1 Sn–Te (2.96 to 3.27 Å) bonds per nm², for the two new faces together.", "The slab is bare and stoichiometric. A learned potential (PET-OMat) chose its cut and starting positions, from which r²SCAN+rVV10 relaxed it, with its middle held. A reconstruction may have been missed, and no other thickness was tried.", "The values leave out spin–orbit coupling."], "values": {"surface_energy_J_per_m2": 0.48, "work_function_eV": 4.86, "tensile_surface_stress_averaged_over_directions_N_per_m": 0.4, "outer_atoms_move_out_from_slab_middle_A": {"Te": -0.13}}, "structure": {"cell": {"a": 4.335, "c": 17.593}, "sites": [["Sn", "2c", 0, 0, 0.3256], ["Sn", "2d", "1/3", "2/3", 0.1074], ["Te", "1a", 0, 0, 0], ["Te", "2d", "1/3", "2/3", 0.4159], ["Te", "2d", "1/3", "2/3", 0.794]], "relaxed_in": "r²SCAN+rVV10", "starting_structure": "a guess, made by putting other elements into another crystal's structure, and relaxing or resizing it with learned potentials", "slab": {"atoms": 27, "thickness_A": 11.3, "surface_cell": {"a": 4.33, "b": 17.59, "gamma": 90.0}}}, "ground_state": {"method": "r²SCAN+rVV10", "program": "dft", "energy_above_hull_meV_per_atom": 0, "magnetic_order": "none"}, "notes_on_the_results": {"notes": ["Another cut of this face gives 0.49 J/m², as the mean of its two sides."]}, "run_times": {"this_property": ["The learned potential PET-OMat, first guess at the structure, which DFT may not use (9 atoms): 7 s on 4 vCPUs (AMD EPYC).", "The learned potential PET-OMat, screening and relaxations of candidate slabs, 3 runs (at most 112 atoms): from 62 s (1 face) to 4.5 min (14 faces) on 16 vCPUs, summing to 7.3 min.", "r²SCAN+rVV10 relaxation in a fixed cell, 5 runs (cell with vacuum): from 6 s (9 atoms, 81 k-points, 6 steps) to 1.7 min (27 atoms, 27 k-points, 7 steps) on 16 vCPUs, summing to 5.0 min.", "r²SCAN+rVV10 single point (9 atoms, 169 k-points, cell with vacuum): 29 s on 4 vCPUs (Intel Xeon).", "r²SCAN+rVV10 single point, 8 runs: from 15 s (9 atoms, 676 k-points) to 3.9 min (54 atoms, 26 k-points, cell with vacuum) on 16 vCPUs, summing to 10 min.", "Together these used 6.0 vCPU-hours.", "These runs were for 5 cuts of its faces together."]}}